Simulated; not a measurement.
{"formula": "Ni2Pd3Zn", "space_group": "Cmmm", "property": "magnetocrystalline anisotropy and orbital moments", "method": {"name": "r²SCAN with spin–orbit coupling, in the projected form, by second variation, summed by tetrahedra", "program": "dft", "known_error": "On 20 ferromagnetic metals in our tests, given their measured structures and orders, it had the measured easy direction for 16 and the anisotropy constant within a factor of two for 10, but another order can reverse its sign. r²SCAN has no unique form for spins that can tilt. On 60 random magnets with small cells, in the DFT code but with smearing, older PAW data and coarser k-meshes, the spin–orbit part in its multicollinear form, which we trust less, differed from the projected form's by a median of 21%, and had the other sign for 6. In the projected form, second variation came within 10% of self-consistent runs for 56 of the 58 of those that had both."}, "notes": ["The anisotropy field is 2K/M, the magnetic hardness is √(K/μ₀M²), and the bound on the energy product is for a coercivity as large as that field.", "The anisotropy is for 0 K, and includes the dipolar energy. We haven't tested the orbital moments against measurements.", "An element's sites are numbered as they come in the structure.", "The remaining notes are on the crystal's structure and ground state.", "r²SCAN can give a metal moments that are too large, or that the real one lacks, and can choose the wrong order."], "values": {"anisotropy_constant_MJ_per_m3": 0.53, "anisotropy_energy_meV_per_magnetic_atom": 0.13, "easy_axis": "b", "hard_axis": "c", "direction_is_clear_of_the_k_point_error": true, "anisotropy_field_T": 4.1, "magnetic_hardness_parameter": 2.52, "bound_on_the_energy_product_kJ_per_m3": 21, "spin_magnetisation_T": 0.32, "orbital_moments_μB": {"spins along b": {"Ni1": 0.078, "Ni2": 0.076, "Ni3": 0.085, "Pd1": 0.012, "Pd2": 0.011}, "spins along a": {"Ni1": 0.073, "Ni2": 0.085, "Ni3": 0.075, "Pd1": 0.011, "Pd2": 0.008}}}, "structure": {"cell": {"a": 4.226, "b": 12.67, "c": 5.972}, "sites": [["Ni", "2a", 0, 0, 0], ["Ni", "2d", 0, 0, 0.5], ["Ni", "4i", 0, 0.3326, 0], ["Pd", "4l", 0, 0.5, 0.2464], ["Pd", "8n", 0, 0.1668, 0.2483], ["Zn", "4j", 0, 0.3366, 0.5]], "relaxed_in": "r²SCAN", "starting_structure": "a calculated one from the Alexandria database"}, "ground_state": {"method": "r²SCAN", "program": "dft", "energy_above_hull_meV_per_atom": 76, "magnetic_order": "ferromagnetic"}, "notes_on_the_results": {"notes": ["Spin–orbit coupling is added to the collinear state by second variation. In r²SCAN the spin moments within atomic spheres are Ni1 1.02, Ni2 0.91, Ni3 1.07, Pd1 0.10, Pd2 0.12 μB.", "The easiest direction is b. Spins along a cost 0.131 meV per magnetic atom more, and along c, the hardest, 0.140. The barrier between the first two is K = 0.53 MJ/m³, to within about 0.04 from the k-points and how they are summed.", "In meV per magnetic atom, the energy along a less that along b is made of +0.122 from spin–orbit coupling in second variation with smearing, +0.009 from removing the smearing and +0.000 from the dipolar fields between the atoms (without a sample's shape). Half the change in each element's spin–orbit energy is Ni +0.128, Pd −0.014, Zn −0.001. That splits what two elements cause together equally between them, and would add up to the first part if second order were exact.", "Orbital moments are means over a site's atoms, projected on orthogonalised (Löwdin) atomic orbitals, in second variation, and positive where parallel to the atom's spin.", "The dipolar part is summed over the spin density of the run without spin–orbit coupling. It leaves out each atom's field on itself, taking an atom to be all the points that lie nearest to it.", "In its projected form, r²SCAN sees the spin density only along the direction that is being tested, so a tilt of the spins away from that direction has no exchange field.", "By the DFT code's own check, the state without spin–orbit coupling may be unstable. No lower one was sought, and it could have another anisotropy.", "The finest k-mesh has 2,400 points. The directions' energies are summed on it by tetrahedra, which have no smearing but converge more slowly with the k-mesh. The density, the spin and orbital moments and the elements' shares have a Gaussian smearing of 0.1 eV. The PAW data and the cutoff, of 528 eV, are the defaults of the DFT code."]}, "run_times": {"this_property": ["r²SCAN single point (12 atoms, 300 k-points, spin-polarised): 60 s on 8 vCPUs (Intel Xeon).", "NumPy and SciPy, dipolar sum over the spin density: 6 s on 8 vCPUs (Intel Xeon).", "r²SCAN single point with force-theorem magnetic anisotropy, continued from the converged state (12 atoms, 300 k-points, 2,400-point k-mesh for the non-self-consistent bands, spin-polarised): 4.7 min on 8 vCPUs (Intel Xeon).", "Together these used 47 vCPU-minutes."]}}